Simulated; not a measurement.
{"formula": "MnPd15Sn4", "space_group": "P4/mmm", "property": "magnetic ground state among collinear orders", "method": {"name": "r²SCAN", "program": "dft", "known_error": "On metals of V to Ni other than oxides and halides in our tests, it told rightly whether a magnet has a net moment or is an antiferromagnet in 82 of 96, made strong magnets' net moments 14% too large on average, and gave moments to 13 of 22 that have no magnetic order. Its competing phases and elements may have used any of our builds. Put on one zero, their energies agreed within 0.13 meV per atom in nine of ten, but about one magnetic run in fifty ended in another state."}, "notes": ["The moments are spins alone, and a site's is that within a sphere whose radius is about 0.4 of its atom's shortest bond.", "A label such as Pd1 counts that element's sites, in the structure's order.", "The values with spin–orbit coupling rest on a further run, with no atom moved and the spins started along c. All the others leave it out.", "Moments that are too large can reverse the polarisation's sign, as they do in iron.", "In our tests r²SCAN made most magnetic metals' net moments too large, a few by over half. A weak moment can be several times too large, and even a large one may not be real."], "caution": "Some of these results are doubtful; see the notes after them.", "structure": {"cell": {"a": 3.994, "c": 19.81}, "sites": [["Mn", "1a", 0, 0, 0], ["Pd", "1c", 0.5, 0.5, 0], ["Pd", "2e", 0, 0.5, 0.5], ["Pd", "2h", 0.5, 0.5, 0.1975], ["Pd", "2h", 0.5, 0.5, 0.3989], ["Pd", "4i", 0, 0.5, 0.0964], ["Pd", "4i", 0, 0.5, 0.2976], ["Sn", "2g", 0, 0, 0.1956], ["Sn", "2g", 0, 0, 0.3986]], "relaxed_in": "r²SCAN", "starting_structure": "a calculated one from the Alexandria database"}, "values": {"magnetic_order": "ferromagnetic", "kind_of_order_is_decided_in_this_method": false, "net_moment_μB_per_formula_unit": 4.84, "magnetisation_T": 0.18, "site_moments_μB": {"Mn": 4.21, "Pd1": 0.17, "Pd5": 0.1}, "spin_polarisation_at_fermi_level_percent": -6, "with_spin_orbit": {"sizes_of_spin_moments_μB": {"Mn": 4.21}, "net_spin_moment_μB_per_formula_unit": 4.66}, "without_it_on_the_same_k_points": {"sizes_of_spin_moments_μB": {"Mn": 4.21}, "net_spin_moment_μB_per_formula_unit": 4.67}, "list_of_orders": [{"order": "parallel spins", "energy_meV_per_magnetic_atom": 0}, {"order": "spins opposed in none of the Mn–Mn pairs at 3.99 Å and all at 19.81 Å", "energy_meV_per_magnetic_atom": 0.4}, {"order": "spins opposed in 1/4 of the Mn–Mn pairs at 3.99 Å and none at 19.81 Å", "energy_meV_per_magnetic_atom": 30}, {"order": "spins opposed in all of the Mn–Mn pairs at 3.99 Å and all at 19.81 Å", "energy_meV_per_magnetic_atom": 47}]}, "ground_state": {"method": "r²SCAN", "program": "dft", "energy_above_hull_meV_per_atom": 9}, "notes_on_the_results": {"notes": ["By their coarse meshes of k-points, the list's energies can be several meV off.", "The polarisation is averaged over about 0.1 eV, and is negative since it favours the minority spin.", "The magnetic order is undecided, since the lowest states are too close to rank with confidence. One of them has opposed spins and no net moment, and the values are for another.", "No state is clearly lower than this one, of those found from seven collinear starts. The list's distances and energies, per Mn, are from rougher runs with fewer k-points, on the structure relaxed from parallel spins. With the full k-points, and relaxed only where that promised a gain, the best other state lies 0.1 meV per Mn lower. That is so slight that parallel spins are shown by convention. The list leaves out further states, from +49 up."]}}